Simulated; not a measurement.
{"step": "CH3CCH* → CH3CC* + H*", "face": "Ni(111)", "about": "Part of a network of reactions for the thermal atomic layer deposition of Ni on itself. The slab was cut from the crystal at rev-vdW-DF2's lattice (a = 3.497 Å), and is 6.1 Å thick, with its lowest 50% of atoms held. It's a magnet in rev-vdW-DF2, with up to 0.7 μB on an atom, and the learned potentials that proposed its structures take no spin. In rev-vdW-DF2's tests of this slab with Cl, CO and an adatom, a finer k-mesh than the energies' moved an energy of adsorption by up to 0.01 eV (0.8%), a wider cell (where the site was the same) by 0.007 eV (0.4%), and more held layers by 0.01 eV (0.6%), where the percentages are of those energies' mean size. r²SCAN+rVV10 makes the clean slab a stronger magnet than rev-vdW-DF2 does (0.81 μB an atom against 0.65), and can stand apart on it: counted from CH₄ and H₂, it puts a C atom 0.48 eV higher, against at most 0.13 on the pure metals without spin.", "method": "Plane-wave PAW DFT in our DFT code. rev-vdW-DF2 made the structures and vibrations, from starts that learned potentials proposed, and r²SCAN+rVV10, optB88-vdW and RPBE are single points on those structures. optB88-vdW is close kin to rev-vdW-DF2, so their agreement shows little, and RPBE has no dispersion, so it binds large fragments too weakly. A star marks what is adsorbed. Each fragment is alone in its cell on a clean face, where a film that grows is crowded and rough. Energies are electronic, with no zero-point energy unless they say so. The slab is Ni64, with its lowest 32 atoms held, in a cell of 0.85 nm² by 22.5 Å, with a dipole correction. Its k-mesh is 2×2 shifted for structures and 3×3 shifted for energies, which are extrapolated from a Gaussian smearing of 0.2 eV. Each energy had a search for lower electronic states. rev-vdW-DF2's also tested for a magnet, and the other methods have spin only where it found one. Wavenumbers are with the slab held still, so by the reduced mass the stretch of a bond to one of its atoms is too low, by up to about half where that atom is much the lighter. Reactants and products are each at their lowest found, and apart, from runs that aren't among those timed here. Free molecules and solids were relaxed in rev-vdW-DF2 too, in cells and meshes of their own, and each method has one cutoff for them and the slab. Atoms count as bonded within 1.22 times the sum of their covalent radii plus 0.1 Å, and hollows of different stacking aren't told apart.", "search": "The learned potential PET-MAD began 18 scans and 40 guesses with the bonds half made, and refined the lowest, which it also tried at 24 other places. Another learned potential climbed from 32 copies of the lowest tops. DFT tried 3 of the lowest paths, and a lower one may exist. Moves between sites and conformers are taken to be faster than the step. One calculator jumped between all these structures, which is the likely cause of any warning on its trajectory's energy.", "known_errors": ["Against 15 barriers of small molecules on Ru, Rh, Ir and NiAl, derived from measurements (three are those of functionals that match molecular beams, one of them RPBE), the mean absolute error was 0.41 eV (46% of the mean size) in rev-vdW-DF2, 0.50 (55%) in r²SCAN+rVV10, 0.35 (39%) in optB88-vdW and 0.16 (18%) in RPBE. On average rev-vdW-DF2 put the 7 from the gas 0.56 eV (77%) too low, the 5 splittings on the surface 0.29 eV (31%) too low and the 3 recombinations 0.28 eV (22%) too high. In rev-vdW-DF2, 29 differences between them of over 0.2 eV (0.87 on average) were 58% off, and 86% had the right sign. So rev-vdW-DF2 missed our pass mark (0.2 eV and 25%, with differences under 50% off and 85% right in sign). RPBE met it. Trends between faces are barely tested. No measured case had a halogen, a precursor or a large ligand, or was on Mo or a silicide.", "A random 162 steps were searched again on PET-MAD alone, about three times as hard and from another seed. In rev-vdW-DF2 its top was over 0.1 eV lower (about 14% of a typical barrier) in 24, and that much higher in 11. Only 10 of the lower ones were converged saddles that lead to the products, and those were at most 0.5 eV lower.", "As a test of the program alone, VASP made r²SCAN+rVV10 single points on the same structures for 1099 steps of smaller fragments without spin. Its barriers differed from our DFT code's by a mean 0.004 eV (0.6% of their mean size), and by at most 0.03."], "outcome": "The top is a saddle that was converged on DFT's forces, with a negative curvature along its mode. DFT relaxations from its two sides gave the structures before and after it. Those could stop at 0.05 eV/Å, so either may be a shelf and no true minimum.", "top_above_the_reactants_eV": {"rev-vdW-DF2": 1.05, "r²SCAN+rVV10": 1.06, "optB88-vdW": 1.08, "RPBE": 1.11, "range": "0.06 eV, 6% of their mean size (0.03 eV without RPBE)"}, "top_above_the_free_molecule_eV": {"rev-vdW-DF2": -1.66, "r²SCAN+rVV10": -1.81, "optB88-vdW": -1.47, "RPBE": -0.56, "range": "1.25 eV, 91% of their mean size (0.34 eV without RPBE)", "signs": "agree"}, "reaction_energy_eV": {"rev-vdW-DF2": 0.26, "r²SCAN+rVV10": 0.25, "optB88-vdW": 0.28, "RPBE": 0.31, "range": "0.06 eV, 22% of their mean size (0.03 eV without RPBE)", "signs": "agree"}, "rates": {"about": "By transition-state theory, at kT/h over the highest in free energy of the top and the two sides, with no tunnelling, diffusion or count of equivalent paths. Where two fragments meet, a constant is per site, and is to be multiplied by both coverages. The adsorbate's atoms vibrate harmonically on a rigid slab, with imaginary modes and those under 50 cm⁻¹ raised to that, which understates the entropy of what is loosely bound.", "°C": [200, 300, 400], "forward": {"rev-vdW-DF2_zero_point_change_to_the_top_eV": -0.14, "rev-vdW-DF2_prefactor_over_the_top_at_300_°C_per_s": "2.6e+13", "log10_rate_constant_per_s": {"rev-vdW-DF2": [3.6, 5.4, 6.7], "r²SCAN+rVV10": [3.6, 5.4, 6.7], "optB88-vdW": [3.3, 5.1, 6.4], "RPBE": [3.0, 4.9, 6.2], "range": [0.6, 0.5, 0.5], "range_without_RPBE": [0.3, 0.3, 0.3]}}, "backward": {"rev-vdW-DF2_zero_point_change_to_the_top_eV": -0.04, "rev-vdW-DF2_prefactor_over_the_top_at_300_°C_per_s": "2.5e+13", "log10_rate_constant_per_s": {"rev-vdW-DF2": [5.4, 6.8, 7.9], "r²SCAN+rVV10": [5.2, 6.7, 7.8], "optB88-vdW": [5.2, 6.7, 7.8], "RPBE": [5.2, 6.7, 7.8], "range": [0.2, 0.1, 0.1], "range_without_RPBE": [0.2, 0.1, 0.1]}}, "from_the_gas": {"about": "Of an ideal gas that is trapped at every collision, and then either leaves or takes this step, on 15 sites a nm².", "collisions_per_site_and_s_at_10_Pa": [13000.0, 12000.0, 11000.0], "log10_chance_per_collision": {"rev-vdW-DF2": [0.0, 0.0, 0.0], "r²SCAN+rVV10": [0.0, 0.0, 0.0], "optB88-vdW": [0.0, 0.0, 0.0], "RPBE": [0.0, 0.0, 0.0], "range": [0.0, 0.0, 0.0], "range_without_RPBE": [0.0, 0.0, 0.0]}}}, "in_rev-vdW-DF2": {"apart": {"CH3CCH*": "C to 3 Ni (×2)", "CH3CC*": "C to 3 Ni (×2)", "H*": "H to 3 Ni"}, "along_the_path": {"before": {"eV_against_the_top_on_the_structures_mesh": -1.05, "parting_C1–H2_Å": 1.1, "bonded": "C to 3 Ni (×2)"}, "top": {"eV_against_the_top_on_the_structures_mesh": 0.0, "parting_C1–H2_Å": 1.75, "bonded": "C to 3 Ni (×2); H to 1 Ni"}, "after": {"eV_against_the_top_on_the_structures_mesh": -0.79, "parting_C1–H2_Å": 3.01, "bonded": "C to 3 Ni (×2); H to 3 Ni"}}, "at_the_top": {"bonds_to_the_slab_Å": {"C1–Ni(s)": [1.79, 1.89, 1.89], "H2–Ni(s)": [1.5], "C3–Ni(s)": [2.07, 2.11, 2.11]}, "own_bonds_Å": {"C1–C3": 1.36, "C3–C4": 1.5, "C4–H5": 1.1, "C4–H6": 1.1, "C4–H7": 1.1}, "bader_charge_e": -0.56, "bader_charges_e": {"C1": -0.44, "H2": -0.02, "C3": -0.25, "C4": 0.05, "H5": 0.04, "H6": 0.04, "H7": 0.03}, "work_function_eV": {"clean": 5.33, "with_it": 4.67}, "d_band_centre_of_the_bonded_atoms_when_clean_eV": -1.46, "moment_of_the_cell_μB": {"clean": 41.45, "with_it": 39.69}, "largest_move_of_a_slab_atom_Å": 0.18, "wavenumbers_cm-1": "785i 84 110 151 170 315 322 333 430 589 925 960 1026 1335 1409 1425 1458 1828 2931 2995 3018", "structure_Å": "C1 0.00 0.00 1.13; H2 -1.45 0.84 1.66; C3 1.12 -0.65 1.55; C4 1.66 -0.96 2.92; H5 0.92 -1.57 3.47; H6 1.83 -0.02 3.47; H7 2.61 -1.52 2.87; Ni(s) -1.31 0.76 0.17; Ni(s) -0.03 -1.53 0.02; Ni(s) 1.31 0.79 0.02; Ni(s) 2.42 -1.40 0.13"}}, "notes": ["No barrier was sought between the gas and its adsorbed state."], "run_times": ["a search for a fragment's poses with the learned potential PET-MAD (71 atoms): 336 s on 16 vCPUs (AMD EPYC).", "a search for a step's saddles with the learned potential PET-MAD (71 atoms): 364 s on 16 vCPUs (AMD EPYC).", "rev-vdW-DF2 search for a saddle and its ends in our DFT code, with the learned potential PET-MAD choosing the steps, 2 runs (71 atoms): 682 to 885 s each on 16 vCPUs (AMD EPYC, Intel Xeon).", "rev-vdW-DF2 relaxation of a slab in our DFT code (64 atoms): 78 s on 16 vCPUs (AMD EPYC).", "rev-vdW-DF2 single point on a slab in our DFT code, with a search for lower electronic states, 3 runs (64 to 71 atoms): 145 to 180 s each on 16 vCPUs (AMD EPYC, Intel Xeon).", "r²SCAN+rVV10 single point on a slab in our DFT code, with a search for lower electronic states, 2 runs (64 to 71 atoms): 498 to 550 s each on 16 vCPUs (AMD EPYC, Intel Xeon).", "optB88-vdW single point on a slab in our DFT code, with a search for lower electronic states, 2 runs (64 to 71 atoms): 158 to 181 s each on 16 vCPUs (AMD EPYC).", "RPBE single point on a slab in our DFT code, with a search for lower electronic states, 2 runs (64 to 71 atoms): 257 to 316 s each on 16 vCPUs (Intel Xeon).", "searches for saddles and their ends with a learned potential, and not DFT (71 atoms): 13 s on one shared H100.", "rev-vdW-DF2 force constants of an adsorbate by finite differences in our DFT code, 2 runs (71 atoms): 1,455 to 1,908 s each on 16 vCPUs (Intel Xeon)."]}